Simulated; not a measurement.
{"formula": "Ba2Au3Zn4Sn", "space_group": "P-4m2", "property": "optical response and colour of a metal", "method": {"name": "r²SCAN", "program": "dft", "known_error": "In our tests on 21 metals, its reflectance near 633 nm missed the measured one by 4 percentage points in the median, but by 19 to 28 in copper, TiN and AuAl₂, and in an earlier test by 38 in VN."}, "notes": ["The spectrum is that of independent particles, without local fields or spin–orbit coupling. The free electrons' damping isn't calculated, but taken as 0.1 eV. The transitions between bands are smeared by 0.1 eV, and their lifetimes, which would smooth peaks and dips, are left out.", "A reflectance is a flat surface's at normal incidence, and the colour is that of its mirror reflection in daylight. They and ε are means over polarisations. The film is free-standing and has that mean ε, and the sunlight is AM1.5G. The sphere is far smaller than the wavelength, and a value for a range is a mean over photon energy.", "r²SCAN puts the filled d bands of Au too high, so any transitions from them begin too low, in a true metal by some tenths of an eV.", "The lowest plasmon is taken as the first energy at which ε₁ rises through zero with an ε₂ under 2, or under 5 if that zero is sharp. The strongest peak of energy loss can lie far higher. Over 8 eV ε₁ often grazes zero, so the plasmon can be many eV wide, and another zero could have counted. Its energy hasn't been tested against measurement."], "values": {"unscreened_plasma_energy_of_free_electrons_eV": 3.81, "least_unscreened_plasma_energy_over_polarisations_eV": 2.31, "polarisation_of_plasmon_and_onset": "across c", "lowest_plasmon_eV": 10.26, "interband_onset_eV": null, "reflectance_percent": {"450 nm": 62, "550 nm": 63, "633 nm": 65, "650 nm": 65}, "permittivity_at_633_nm": {"ε1": -9.5, "ε2": 20}, "interband_ε2": {"0.5 eV": 61, "0.75 eV": 43, "1 eV": 33, "1.25 eV": 32, "1.5 eV": 30, "2 eV": 19, "3 eV": 7.1, "5 eV": 6.2}, "plasmonic_quality_−ε1/ε2_at_633_nm": 0.48, "colour_CIELAB": {"L*": 84, "a*": -1, "b*": 1, "C*": 1}, "sunlight_absorbed_by_an_opaque_piece_percent": 35, "daylight_through_a_10_nm_film_percent": 24, "width_of_hyperbolic_range_eV": 0.0, "absorption_of_a_small_sphere_in_water_um2_per_um3": {"400 to 700 nm": 20, "700 to 1350 nm": 4.5}, "mean_interband_ε2_from_800_to_2500_nm": 37}, "structure": {"cell": {"a": 4.636, "c": 10.806}, "sites": [["Ba", "2g", 0, 0.5, 0.2546], ["Au", "1a", 0, 0, 0], ["Au", "2g", 0, 0.5, 0.6188], ["Zn", "1c", 0.5, 0.5, 0.5], ["Zn", "1d", 0, 0, 0.5], ["Zn", "2g", 0, 0.5, 0.8637], ["Sn", "1b", 0.5, 0.5, 0]], "relaxed_in": "r²SCAN", "starting_structure": "a calculated one from the Alexandria database"}, "ground_state": {"method": "r²SCAN", "program": "dft", "energy_above_hull_meV_per_atom": 44, "magnetic_order": "none"}, "notes_on_the_results": {"notes": ["The free electrons' plasma energy is 3.81 eV (4.4 across c and 2.3 along c). The plasmon is given for light polarised across c, where the crystal conducts best. With the transitions between bands, the lowest plasmon lies at 10.26 eV, where that polarisation's ε₁ rises through zero and ε₂, with the free electrons' part, is 1.3.", "For light polarised across c, the ε₂ of the transitions between bands is already over 1 at 0.3 eV, the lowest energy that is looked at, so no onset is given. A clear window, in which it stays under 1 just above the plasmon, is looked for only where the plasmon lies under 5 eV.", "At 633 nm, depending on the polarisation, it reflects 66% across c and 62% along c, a contrast of 3 points by the unrounded values.", "The absorption of a small sphere of it in water has no strong, clear peak between 0.5 and 5 eV, but rises to 79 μm² per μm³ by 5 eV. The sphere's plasmon needs ε₁ near −3.5 and a small ε₂.", "From 0.3 eV, the lowest energy that is looked at, to 1.31 eV, ε₁ is negative for one polarisation and positive for another, and that is the widest of several such stretches. But to count as hyperbolic it has to be larger in size than ε₂ in both, and no such range is 0.05 eV wide. Within that stretch it comes nearest at 0.56 eV, where ε is −67 + 64i across c and 20 + 54i along c."]}, "run_times": {"this_property": ["r²SCAN single point with independent-particle optics (10 atoms, 256 k-points, 128-point k-mesh for the optics, 148 bands, k·p interpolation between the k-points): 2.3 min on 4 vCPUs (AMD EPYC)."]}}